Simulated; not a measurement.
{"formula": "RbBiH2F8", "space_group": "P-1", "property": "relaxed structure and formation energy", "method": {"name": "r²SCAN+rVV10", "program": "dft", "known_error": "On layered crystals in our tests, it missed measured formation enthalpies by 0.08 eV per atom and volumes by 1.9% on average; but in 131 F-rich crystals, r²SCAN+rVV10, mostly without a U, made every volume smaller than the measured one, by 6% on average. Its competing phases and elements may have used any of our builds. Put on one zero, their energies agreed within 0.13 meV per atom in nine of ten, but about one magnetic run in fifty ended in another state."}, "notes": ["A learned potential took the relaxation's first steps, and DFT finished it. No distortion of lower symmetry was looked for, except any that an order of spins or orbitals brings, so the crystal may be unstable against one.", "The values with spin–orbit coupling rest on a further run, with no atom moved. All the others leave it out. In our tests on four compounds of Pb, formation energies lay 0.12 eV per atom below measured enthalpies on average without the coupling, and 0.03 below with it.", "The hull is built from a list of measured and predicted phases of these elements, in the same method. Most of those were relaxed by a learned potential and then loosely by DFT, which in a few left the potential's cell as it was.", "Without spin–orbit coupling, which lowers free atoms of Tl, Pb, Bi and Po, the cohesive energy is too high.", "A label such as F1 counts that element's sites, in the structure's order.", "The formation energy is relative to bcc Rb, rhombohedral Bi, H₂ molecules and F₂ molecules.", "Our list of phases has no other structure of this formula, so none was compared.", "The gap of a halide in r²SCAN+rVV10 is typically 25 to 35% too narrow, by our tests."], "values": {"formation_energy_eV_per_atom": -2.143, "energy_above_hull_meV_per_atom": 43, "cohesive_energy_eV_per_atom": 3.41, "band_gap_eV": 3.64, "gap_is_direct": false, "least_direct_gap_eV": 3.7, "density_g_per_cm3": 4.25, "volume_Å3_per_atom": 14.61, "magnetic_order": "none", "formation_energy_with_spin_orbit_eV_per_atom": -2.1, "band_gap_with_spin_orbit_eV": 3.68, "least_direct_gap_with_spin_orbit_eV": 3.74, "dimensions_of_bonding": 3, "is_polar": false, "nearest_neighbours_Å": {"H–F": 0.95, "Bi–F": 1.98, "Rb–F": 2.8}, "neighbours": {"Rb": "10 F at 2.80 to 3.29 Å", "Bi": "6 F (2 at 1.98, 2 at 2.00 and 2 at 2.04 Å) [BiF₆ octahedron, angles 85 to 95°]", "H": "1 F at 0.95 Å, facing 1 F at 1.68 Å (F–H···F 149°)", "F1": "1 Bi at 2.00 Å and 1 Rb at 2.80 Å", "F2": "1 Bi at 1.98 Å", "F3": "1 H at 1.68 Å (bonded to another atom), 1 Bi at 2.04 Å and 1 Rb at 2.93 Å", "F4": "1 H at 0.95 Å and 3 Rb (1 at 2.90, 1 at 3.04 and 1 at 3.29 Å)"}, "lowest_mixture_of_other_formulas": [{"formula": "RbBiF6", "space_group": "R-3", "share_of_atoms": 0.667, "formation_energy_eV_per_atom": -2.44, "structure_is_from": "the Materials Project"}, {"formula": "HF", "space_group": "Cmc2_1", "share_of_atoms": 0.333, "formation_energy_eV_per_atom": -1.678, "structure_is_from": "our own calculations"}], "energy_above_that_mixture_meV_per_atom": 43}, "structure": {"cell": {"a": 4.879, "b": 4.835, "c": 8.007, "alpha": 87.31, "beta": 98.29, "gamma": 110.29}, "sites": [["Rb", "1a", 0, 0, 0], ["Bi", "1b", 0, 0, 0.5], ["H", "2i", 0.3407, 0.5732, 0.7904], ["F", "2i", 0.2137, 0.2523, 0.3214], ["F", "2i", 0.2526, 0.7532, 0.5108], ["F", "2i", 0.2697, 0.2473, 0.6972], ["F", "2i", 0.3469, 0.6808, 0.8878]], "relaxed_in": "r²SCAN+rVV10", "before_relaxation": {"source": "a calculated one from the Alexandria database", "space_group": "P-1", "cell": {"a": 5.108, "b": 5.261, "c": 8.367, "alpha": 96.2, "beta": 96.18, "gamma": 111.36}, "sites": [["Rb", "1a", 0, 0, 0], ["Bi", "1b", 0, 0, 0.5], ["H", "2i", 0.3169, 0.5423, 0.8092], ["F", "2i", 0.2175, 0.2154, 0.3358], ["F", "2i", 0.2391, 0.7657, 0.4997], ["F", "2i", 0.2714, 0.2671, 0.7048], ["F", "2i", 0.3437, 0.6848, 0.901]]}}, "notes_on_the_results": {"notes": ["The crystal's strongest bonds, judged by their lengths, formed layers before its relaxation, and now form a three-dimensional network. A bond that joins them, Rb–F, has shortened from 3.62 to 3.29 Å.", "No moments survive from a start with parallel spins.", "The band gap is indirect, from the zone-boundary point k = (−0.5, 0.5, 0.5) to Γ. The least direct gap lies at Γ. Here k is in the reciprocal axes of the conventional cell."]}, "run_times": {"relaxation_and_ground_state": ["The learned potential PET-MAD, first guess at the structure, which DFT may not use (12 atoms): 11 s on 4 vCPUs (AMD EPYC).", "r²SCAN+rVV10 single point, 2 runs (12 atoms): 10 s (60 k-points, spin-polarised) and 10 s (224 k-points) on 16 vCPUs (Intel Xeon).", "r²SCAN+rVV10 single point (12 atoms, 40 k-points): 10 s on 4 vCPUs (Intel Xeon).", "r²SCAN+rVV10 relaxation, 2 runs (12 atoms, 60 k-points): 7 s (2 steps) and 19 s (11 steps) on 16 vCPUs (Intel Xeon).", "r²SCAN+rVV10 single point with band energies, 2 runs (12 atoms, 60 k-points): 7 s (bands at 52 k-points) and 9 s (bands at 217 k-points) on 16 vCPUs (Intel Xeon).", "r²SCAN+rVV10 single point with band energies (12 atoms, 60 k-points, bands at 15 k-points): 12 s on 4 vCPUs (Intel Xeon).", "r²SCAN+rVV10+SOC single point with band energies (12 atoms, 40 k-points, bands at 13 k-points): 14 s on 16 vCPUs (Intel Xeon).", "Together these used 22 vCPU-minutes."]}}